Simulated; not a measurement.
{"formula": "NdScNpO6", "space_group": "P-31c", "property": "refractive index and optical absorption", "method": {"name": "r²SCAN by independent particles, moved to HSE06's gap, without excitons, local fields, phonons or spin–orbit coupling", "program": "our DFT code", "known_error": "We have no test on magnets or with 4f electrons held in the core, and in our tests on 54 other crystals with direct gaps over 1.2 eV, it missed the refractive index measured below the gap by 3% on average."}, "notes": ["Spin–orbit coupling, which is left out, splits a partly filled f shell, and may change the gap and this spectrum markedly.", "The onsets share the error of HSE06's gap. We have no test on such magnets, and in our tests on four magnetic dioxides of actinides HSE06 missed the measured gap by 0.3 eV on average.", "Coordinates of k are in the reciprocal axes of the conventional cell.", "The remaining notes are on the crystal's structure and ground state.", "Nd is calculated as trivalent, with its 4f electrons held in the core, so their moment and levels are left out. Its PAW file is pslibrary's, regenerated with an added f projector that was set by agreement with VASP.", "A partly filled 5f shell has several states in r²SCAN, and a calculation can end in one that is up to 0.1 eV per atom above the lowest, with another gap and another ranking of the magnetic orders.", "The ground state's moments on neptunium are the spins alone, without the orbital moments that spin–orbit coupling brings. The real moments on neptunium, and their order, may be quite different, or they may vanish.", "r²SCAN puts the filled 5f levels of neptunium too high and the empty ones too low, so the real gap may be much wider than r²SCAN's, as it was by 1.5 to 2 eV in our tests of three dioxides.", "With spin–orbit coupling a gap in r²SCAN is usually too narrow, so it needn't be nearer the real one than the gap without.", "The ground state's values with spin–orbit coupling are our DFT code's without it, plus the changes that VASP finds in r²SCAN, since our DFT code can't add it with our PAW files that hold 4f electrons in the core.", "r²SCAN can choose the wrong magnetic order, or give one to a crystal that really has none."], "caution": "The crystal's structure or ground state is in some doubt; see the notes after the results.", "values": {"refractive_index_at_long_wavelengths": 2.03, "electronic_permittivity": 4.13, "refractive_index_at_589_nm": 2.08, "refractive_index_at_589_nm_by_polarisation": {"across c": 2.13, "along c": 1.98}, "birefringence_at_long_wavelengths": 0.134, "birefringence_at_589_nm": 0.147, "abbe_number": 30, "onset_of_direct_absorption_at_1_per_μm_eV": 3.98, "onset_above_band_gap_eV": 0.09, "onset_of_direct_absorption_at_10_per_μm_eV": 4.92, "direct_absorption_at_589_nm_per_μm": 0, "efficiency_of_an_ideal_solar_cell_0.5_μm_thick_by_direct_absorption_percent": 0.0}, "structure": {"cell": {"a": 5.53, "c": 9.912}, "sites": [["Nd", "2b", 0, 0, 0], ["Sc", "2c", "1/3", "2/3", 0.25], ["Np", "2d", "2/3", "1/3", 0.25], ["O", "12i", 0.0067, 0.3612, 0.64]], "relaxed_in": "r²SCAN", "starting_structure": "a calculated one from the Alexandria database"}, "ground_state": {"method": "r²SCAN", "program": "our DFT code", "energy_above_hull_meV_per_atom": 2, "magnetic_order_without_4f_moments": "ferromagnetic", "kind_of_order_is_decided_in_this_method": false}, "notes_on_the_results": {"notes": ["Every transition is moved up by 1.79 eV, which makes the least direct gap 3.95 eV, as in HSE06. The band gap in HSE06 is 3.89 eV, and without phonons nothing is absorbed between the two.", "The transition across r²SCAN's least direct gap, at a point near k = (0.29, 0, 0), is forbidden or nearly so: its Kane energy 2|p|²/m is under 0.01 eV. The first transition at that point whose mean Kane energy is 1 eV or more lies 2.82 eV higher.", "Some polarisation reaches 1 per μm at 3.95 eV, and at 4.05 eV all of them do, a spread of 0.10 eV. By axis, it is first reached at 4.05 eV across c and 3.95 eV along c. In between, the strongest absorption falls back to 1.9 per μm, at 4.05 eV.", "Up to 11 eV, the mean ε₂, smoothed by 0.1 eV, has peaks of 3.5 at 5.5 eV, 4.1 at 6.9 eV and 5.2 at 8.3 eV.", "In a magnet one shift for all transitions is crude, and those within an ion's own shell, which colour many such crystals, are missing. With Np, spin–orbit coupling could lower the edge by anything from almost nothing to about 1.2 eV, and no value from this spectrum is corrected for that. If p, d or f levels of Np form a band edge, spin–orbit coupling mixes them, which can brighten a weak or forbidden transition, though not one that parity forbids, and can shrink the spread between polarisations. The 4f electrons of Nd are held in the core, so every transition from or to them is missing, and the real crystal can absorb light below these onsets. r²SCAN misplaces the f levels of Np, so the transitions from or to them are unreliable.", "The remaining notes are on the crystal's structure and ground state.", "The magnetic order is undecided, since the lowest states are too close to rank with confidence.", "The ground state's band edges weren't searched for again with spin–orbit coupling, so its gap with that may be too wide."]}, "run_times": {"this_property": ["Our DFT code, HSE06 single point with band energies, 2 runs (18 atoms, 48 k-points, bands at 4 k-points, spin-polarised): 4.2 to 6.2 min each on 16 vCPUs (Intel Xeon).", "Our DFT code, PBEsol+U single point, 2 runs (18 atoms, 12 k-points, spin-polarised): 13 to 17 s each on 4 vCPUs (Intel Xeon).", "Our DFT code, PBEsol+U search for the lowest filling of the orbitals (18 atoms, 12 k-points, spin-polarised, light settings): 2.4 min on 4 vCPUs (Intel Xeon).", "Our DFT code, r²SCAN single point with independent-particle optics, 2 runs (18 atoms, 196 k-points, spin-polarised): 39 s (1 k-point for the optics, 71 empty bands) and 4.4 min (100 empty bands, k·p interpolation between the k-points) on 16 vCPUs.", "Together these used 4.3 vCPU-hours."]}}